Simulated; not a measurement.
{"formula": "InSiTe", "space_group": "R-3m", "property": "point defect", "of": {"defect": "Sb on Te's site"}, "method": {"name": "r²SCAN+rVV10 supercell at one k-point, searched from several starting structures in PBEsol, corrected for its size, and set against HSE06's band edges", "program": "VASP 6.6.1, with our DFT code for the band edges and the permittivity, and pydefect 0.10.1 for the correction", "known_error": "Twenty-four acceptors' levels were 0.26 eV from measured ones on average, and mostly too deep; formation energies were 0.5 eV off for Schottky and Frenkel pairs, nearly all in halides, and a like calculation of neutral oxygen vacancies was 0.8 eV off."}, "notes": ["Charges from +1 to −1 were calculated, in a supercell of 48 atoms whose images lie 10.9 Å apart. There, at one mean-value k-point, away from Γ, VASP relaxed eight defect structures with PBEsol, and then, with r²SCAN+rVV10, the best at each charge that the defect held. A relaxation stops, often at its first step in the second functional, once it is predicted to gain under 4 meV more in the first or 8 meV in the second, and that gain is counted. One that runs out of steps may have up to 50 meV left. The size correction (after Kumagai and Oba) uses a static permittivity of 9.0 to 12.2 by axis.", "Only the nearest neighbours are listed, so longer bonds may be left out.", "The remaining notes are on the crystal's structure and ground state.", "Without spin–orbit coupling, a narrow gap in r²SCAN+rVV10 of a compound of Sb, Te, Hg or Tl can be too wide as well as too narrow.", "With spin–orbit coupling a gap in r²SCAN+rVV10 is usually too narrow, so it needn't be nearer the real one than the gap without."], "caution": "Some of these results are doubtful; see the notes after them.", "values": {"host_band_gap_eV": 0.9, "stable_charges": [0, -1], "transition_levels": [{"charges": "0/-1", "above_valence_band_eV": 0.03, "below_conduction_band_eV": 0.87, "kind": "shallow acceptor"}], "formation_energy_with_fermi_level_at_valence_band_top_eV": {"0": 1.08, "-1": 1.11}, "formation_energy_with_fermi_level_in_mid_gap_eV": 0.66, "growth_for_these_energies": {"favours_the_defect": "most", "chemical_potentials_from_elements_at_0_K_eV": {"Sb": 0.0, "Te": -0.47}, "in_equilibrium_with": ["the phases into which the crystal would decompose, in its place", "solid InTe (structure by analogy)", "solid InSb from the Materials Project"]}}, "structure": {"cell": {"a": 4.104, "c": 36.788}, "sites": [["In", "6c", 0, 0, 0.2463], ["Si", "6c", 0, 0, 0.1761], ["Te", "6c", 0, 0, 0.3799]], "relaxed_in": "r²SCAN+rVV10", "starting_structure": "a guess, made by putting other elements into a structure that a learned potential had relaxed, and scaling its cell"}, "ground_state": {"method": "r²SCAN+rVV10", "program": "our DFT code", "energy_above_hull_meV_per_atom": 100, "magnetic_order": "none"}, "notes_on_the_results": {"notes": ["Aligned by the mean electrostatic potential, HSE06's valence-band top lies 0.18 eV below r²SCAN+rVV10's, and its conduction-band bottom 0.12 eV above r²SCAN+rVV10's, whose gap is 0.60 eV with the supercell's settings. These values leave out spin–orbit coupling, which narrows the ground state's gap by 0.11 eV. Unless it is said below, a deep level stays put while those edges move, so its depth changes by that edge's shift.", "The level (0/−1) is shallow: no deeper state of its hole was found by a search that began in PBEsol, and a hydrogen-like model with a calculated band mass of 0.26 free-electron masses binds it by roughly 0.029 eV.", "At a charge of −1, it has 3 In at 2.75 Å, where Te had 3 In at 2.80 Å.", "These energies put the crystal 100 meV per atom above its competing phases of other formulas, so it is taken as level with them, which narrows the chemical potentials' range or fixes them.", "With the Fermi level at the valence-band top, the formation energy is 1.90 eV at a charge of +1. By these runs that charge is never stable, and in a larger cell the defect may not keep it.", "No growth is in equilibrium with so unstable a crystal. Its own atoms' chemical potentials are on average 0.10 eV higher than those that are used, and one element's may be many times that, which would shift the formation energies, but not the levels.", "The remaining notes are on the crystal's structure and ground state.", "The crystal's relaxation moved far from the starting structure."]}, "run_times": {"this_property": ["Our DFT code, r²SCAN single point, 2 runs (6 atoms): 5 s (256 k-points) and 7 s (64 k-points) on 4 vCPUs (AMD EPYC).", "Our DFT code, r²SCAN single point with band energies, 2 runs (6 atoms, 128 k-points): 5 s (bands at 3 k-points) and 8 s (bands at 89 k-points) on 4 vCPUs (AMD EPYC).", "Our DFT code, HSE06 single point with band energies (6 atoms, 100 k-points, bands at 1 k-point): 41 s on 16 vCPUs (AMD EPYC).", "Our DFT code, r²SCAN single point with band energies (6 atoms, 98 k-points, bands at 4 k-points): 6 s on 4 vCPUs (AMD EPYC).", "Our DFT code, r²SCAN DFPT Γ-point phonons, permittivity and Born charges with their ground state (6 atoms, 256 k-points, further k-points of its own for the field's response): 70 s on 16 vCPUs (AMD EPYC).", "pydefect, finite-size charge corrections, 8 runs: 2 to 4 s each on 4 vCPUs, summing to 23 s.", "Its runs, timed or not, include those on the perfect crystal, and any on an element, but not those behind its hull of competing phases."]}}